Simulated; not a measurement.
{"formula": "AlTe", "space_group": "P-3m1", "property": "one free layer's structure and bands, and the energy to peel it off the crystal", "method": {"name": "r²SCAN+rVV10, with HSE06 for the gap that is marked so", "program": "dft", "known_error": "In our tests its exfoliation energies lay within the wide scatter of measurements for three crystals and 35% under the one measurement for a fourth, the gaps of 11 monolayers were on average a fifth narrower than tunnelling spectra give on a substrate (which itself narrows them), and the ionisation energies of three dichalcogenides were within 0.15 eV of the usual values on a substrate, so that with the narrow gaps their affinities came out 0.4 to 0.6 eV too large, while wide-gap BN's ionisation energy was 1.5 eV too small. Those tests were all without HSE06."}, "notes": ["Here k is in the reciprocal vectors of the layer's cell.", "The layer's other figures leave out spin–orbit coupling.", "The shortest contact between the crystal's layers is Te–Te.", "The layer was relaxed with about 14 Å of vacuum between its images, keeping its symmetry, and wasn't tested for distortions or unstable vibrations. Its cell is converged to about 0.3% by its stress, with any steps made between relaxations in fixed cells.", "The space group and the ground state are the bulk crystal's, as are the sizes of the errors in the later notes, though their warnings about the method hold for the layer too.", "The remaining notes are on the crystal's structure and ground state.", "Without spin–orbit coupling, a narrow gap in r²SCAN+rVV10 of a compound of Sb, Te, Hg or Tl can be too wide as well as too narrow."], "caution": "Some of these results are doubtful; see the notes after them.", "structure": {"free_layer": {"layer_group_in_its_standard_setting": "p-3m1", "cell": {"a": 4.093, "b": 4.093, "gamma": 120.0}, "columns": ["element", "x", "y", "height_Å"], "atoms": [["Al", 0.0, 0.0, -1.275], ["Al", 0.0, 0.0, 1.275], ["Te", 0.6667, 0.3333, -2.531], ["Te", 0.3333, 0.6667, 2.531]], "relaxed_in": "r²SCAN+rVV10"}, "bulk_crystal": {"cell": {"a": 4.101, "c": 8.633}, "sites": [["Al", "2c", 0, 0, 0.1476], ["Te", "2d", "1/3", "2/3", 0.2928]], "relaxed_in": "r²SCAN+rVV10", "starting_structure": "a calculated one from the Alexandria database"}}, "values": {"exfoliation_energy_meV_per_Å2": 13.5, "exfoliation_energy_meV_per_atom": 49, "exfoliation_energy_from_a_better_stacking_meV_per_Å2": 14.1, "layer_band_gap_eV": 2.38, "layer_gap_is_direct": false, "layer_least_direct_gap_eV": 2.78, "layer_valence_top_at": "a point near k = (0.09, 0.07)", "layer_conduction_bottom_at": "a point 0.8 of the way from Γ to M", "layer_band_gap_hse06_eV": 2.75, "layer_band_gap_with_spin_orbit_eV": 2.31, "layer_ionisation_energy_eV": 5.54, "layer_electron_affinity_eV": 3.16, "layer_magnetic_order": "none", "layer_thickness_between_outermost_nuclei_Å": 5.06, "layer_strain_when_freed_percent": -0.2, "layer_spacing_in_the_crystal_Å": 8.63, "shortest_contact_between_layers_Å": 4.29}, "ground_state": {"method": "r²SCAN+rVV10", "program": "dft", "energy_above_hull_meV_per_atom": 6, "magnetic_order": "none"}, "notes_on_the_results": {"notes": ["By an estimate from runs of rigid layers, the crystal would gain 0.6 meV/Å² by sliding its layers to another stacking.", "Where the edges lie is less sure than the gap, since other valleys may come close.", "In HSE06, by the DFT code, at the same positions and without spin–orbit coupling, the layer's gap is 2.75 eV, indirect by 0.42 eV. The crystal's gap in HSE06 is 1.51 eV.", "In the DFT code's r²SCAN+rVV10, the layer's gap is 2.31 eV with spin–orbit coupling and 2.38 eV without.", "The remaining notes are on the crystal's structure and ground state.", "The crystal's relaxation began in space group C2/m with 4 atoms in the primitive cell, and ended within 0.03 Å of the higher symmetry of space group P-3m1."]}, "run_times": {"this_property": ["r²SCAN+rVV10 single point, 7 runs (4 atoms): from 3 s (36 k-points, cell with vacuum) to 5 s (144 k-points) on 4 vCPUs (AMD EPYC), summing to 26 s.", "r²SCAN+rVV10 relaxation in a fixed cell, 3 runs (4 atoms, 36 k-points, cell with vacuum): from 3 s (2 steps) to 5 s (4 steps) on 4 vCPUs (AMD EPYC), summing to 12 s.", "r²SCAN+rVV10 single point with band energies, 12 runs (4 atoms, 36 k-points, cell with vacuum): from 3 s (bands at 7 k-points) to 7 s (bands at 51 k-points) on 4 vCPUs (AMD EPYC), summing to 51 s.", "HSE06 single point with band energies, 2 runs (4 atoms): 10 s (36 k-points, bands at 4 k-points, cell with vacuum) and 13 s (144 k-points, bands at 5 k-points) on 16 vCPUs (AMD EPYC).", "r²SCAN+rVV10+SOC single point with band energies (4 atoms, 25 k-points, bands at 12 k-points, cell with vacuum): 5 s on 4 vCPUs (AMD EPYC).", "Together these used 12 vCPU-minutes."]}}